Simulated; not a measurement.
{"formula": "Ag15In4Sb", "space_group": "P4/mmm", "property": "relaxed structure and formation energy", "method": {"name": "r²SCAN", "program": "dft", "known_error": "On alloys and other crystals with few anions or none in our tests, it missed measured formation enthalpies by 0.05 eV per atom and volumes by 1.5% on average. Its competing phases and elements may have used any of our builds. Put on one zero, their energies agreed within 0.13 meV per atom in nine of ten, but about one magnetic run in fifty ended in another state."}, "notes": ["A learned potential took the relaxation's first steps, and DFT finished it. No distortion of lower symmetry was looked for, except any that an order of spins or orbitals brings, so the crystal may be unstable against one.", "The values with spin–orbit coupling rest on a further run, with no atom moved. All the others leave it out.", "The hull is built from a list of measured and predicted phases of these elements, in the same method. Most of those were relaxed by a learned potential and then loosely by DFT, which in a few left the potential's cell as it was.", "In our tests the cohesive energies of 22 transition metals missed by 0.4 eV per atom on average, and a compound carries its elements' errors in proportion.", "The states at the Fermi level are averaged over about 0.1 eV.", "A label such as Ag1 counts that element's sites, in the structure's order.", "The formation energy is relative to fcc Ag, tetragonal In and rhombohedral Sb.", "Our list of phases has no other structure of this formula, so none was compared."], "structure": {"cell": {"a": 4.199, "c": 21.04}, "sites": [["Ag", "1a", 0, 0, 0], ["Ag", "2e", 0, 0.5, 0.5], ["Ag", "2g", 0, 0, 0.2027], ["Ag", "2g", 0, 0, 0.4009], ["Ag", "4i", 0, 0.5, 0.1039], ["Ag", "4i", 0, 0.5, 0.302], ["In", "2h", 0.5, 0.5, 0.2026], ["In", "2h", 0.5, 0.5, 0.4012], ["Sb", "1c", 0.5, 0.5, 0]], "relaxed_in": "r²SCAN", "before_relaxation": {"source": "a calculated one from the Alexandria database", "space_group": "P4/mmm", "cell": {"a": 4.223, "c": 21.505}, "sites": [["Ag", "1a", 0, 0, 0], ["Ag", "2e", 0, 0.5, 0.5], ["Ag", "2g", 0, 0, 0.2024], ["Ag", "2g", 0, 0, 0.4003], ["Ag", "4i", 0, 0.5, 0.1029], ["Ag", "4i", 0, 0.5, 0.3009], ["In", "2h", 0.5, 0.5, 0.201], ["In", "2h", 0.5, 0.5, 0.4002], ["Sb", "1c", 0.5, 0.5, 0]]}}, "values": {"formation_energy_eV_per_atom": -0.024, "energy_above_hull_meV_per_atom": 36, "cohesive_energy_eV_per_atom": 2.78, "band_gap_eV": 0.0, "states_at_fermi_level_per_eV_per_atom": 0.27, "unenhanced_sommerfeld_coefficient_mJ_per_K2_per_mol_of_atoms": 0.63, "density_g_per_cm3": 9.84, "volume_Å3_per_atom": 18.55, "magnetic_order": "none", "formation_energy_with_spin_orbit_eV_per_atom": -0.025, "band_gap_with_spin_orbit_eV": 0.0, "states_at_fermi_level_with_spin_orbit_per_eV_per_atom": 0.27, "dimensions_of_bonding": 3, "is_polar": false, "nearest_neighbours_Å": {"Ag–In": 2.95, "Ag–Sb": 2.97}, "neighbours": {"Ag1": "4 Sb at 2.97 Å and 8 Ag at 3.03 Å [cuboctahedron]", "Ag2, Ag3, Ag4 and Ag6": "4 In at 2.95 to 2.97 Å and 8 Ag at 2.95 to 2.97 Å [cuboctahedron]", "Ag5": "2 In at 2.95 Å, 8 Ag (2 at 2.95, 4 at 2.97 and 2 at 3.03 Å) and 2 Sb at 3.03 Å [cuboctahedron]", "In1 and In2": "12 Ag at 2.95 to 2.97 Å [cuboctahedron]", "Sb": "12 Ag (4 at 2.97 and 8 at 3.03 Å) [cuboctahedron]"}, "lowest_mixture_of_other_formulas": [{"formula": "Ag5In", "space_group": "C2/m", "share_of_atoms": 0.9, "formation_energy_eV_per_atom": -0.04, "structure_is_from": "Alexandria"}, {"formula": "InSb", "space_group": "F-43m", "share_of_atoms": 0.1, "formation_energy_eV_per_atom": -0.249, "structure_is_from": "the Materials Project"}], "energy_above_that_mixture_meV_per_atom": 36}, "notes_on_the_results": {"notes": ["No lower state came from starting with parallel spins."]}, "run_times": {"relaxation_and_ground_state": ["The learned potential PET-MAD, first guess at the structure, which DFT may not use (20 atoms): 12 s on 4 vCPUs (AMD EPYC).", "r²SCAN single point, 2 runs (20 atoms): 22 s (98 k-points, light settings) and 49 s (32 k-points, spin-polarised) on 4 vCPUs (Intel Xeon).", "r²SCAN single point, 3 runs (20 atoms): from 12 s (98 k-points, spin-polarised, light settings) to 52 s (576 k-points) on 16 vCPUs (Intel Xeon), summing to 82 s.", "r²SCAN relaxation, 2 runs (20 atoms): 38 s (98 k-points, 6 steps) and 64 s (576 k-points, 4 steps) on 16 vCPUs (Intel Xeon).", "r²SCAN single point with band energies (20 atoms, 128 k-points, bands at 77 k-points): 28 s on 16 vCPUs (Intel Xeon).", "r²SCAN single point with density of states (20 atoms, 50 k-points, 400-point k-mesh for the density of states): 16 s on 16 vCPUs (Intel Xeon).", "r²SCAN+SOC single point with density of states (20 atoms, 50 k-points, 400-point k-mesh for the density of states): 85 s on 16 vCPUs (Intel Xeon).", "Together these used 89 vCPU-minutes."]}}